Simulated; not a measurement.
{"formula": "KReH2Cl8", "space_group": "P-1", "property": "band gap", "method": {"name": "HSE06, without phonons or spin–orbit coupling", "program": "dft", "known_error": "In our one test on a magnet of a 4d or 5d metal HSE06's gap was about 2 eV wider than the measured one, and in 44 magnetic insulators of 3d metals it missed by 0.7 eV on average."}, "notes": ["Whether the gap is direct is judged in the zone of the magnetic cell, which is twice as large as the crystal's primitive cell and folds its bands.", "Spin–orbit coupling, which is left out, may change this gap.", "The remaining notes are on the crystal's structure and ground state.", "The magnetic orders were compared without spin–orbit coupling, which is strong on Re, and can change which is lowest.", "r²SCAN+rVV10 can choose the wrong magnetic order, or give one to a crystal that really has none."], "caution": "The crystal's structure or ground state is in some doubt; see the notes after the results.", "values": {"band_gap_eV": 1.25, "gap_type": "indirect, but nearly direct", "least_direct_gap_eV": 1.26, "band_gap_with_spin_orbit_eV": null}, "structure": {"cell": {"a": 5.95, "b": 6.304, "c": 7.741, "alpha": 72.89, "beta": 80.59, "gamma": 82.08}, "sites": [["K", "1a", 0, 0, 0], ["Re", "1g", 0, 0.5, 0.5], ["H", "2i", 0.3861, 0.1699, 0.2823], ["Cl", "2i", 0.3221, 0.6581, 0.3385], ["Cl", "2i", 0.2057, 0.1444, 0.5566], ["Cl", "2i", 0.0999, 0.5384, 0.7643], ["Cl", "2i", 0.4508, 0.2125, 0.1069]], "relaxed_in": "r²SCAN+rVV10", "starting_structure": "a calculated one from the Alexandria database"}, "ground_state": {"method": "r²SCAN+rVV10", "program": "dft", "energy_above_hull_meV_per_atom": 10, "band_gap_eV": 0.26, "band_gap_with_spin_orbit_eV": 0.3, "magnetic_order": "antiferromagnetic", "kind_of_order_is_decided_in_this_method": false}, "notes_on_the_results": {"notes": ["HSE06 with spin–orbit coupling isn't set up here for magnets. The change that the coupling makes in r²SCAN+rVV10 would leave a gap of 1.29 eV, but what it does to this partly filled shell there needn't hold in HSE06.", "The remaining notes are on the crystal's structure and ground state.", "The crystal's relaxation moved far from the starting structure.", "The crystal's strongest bonds, judged by their lengths, formed chains before its relaxation, and now form a three-dimensional network.", "The magnetic order is undecided, since the lowest states are too close to rank with confidence.", "The gap depends on the order: in r²SCAN+rVV10 and on the same k-points, another state, with a net moment of 2.0 μB per formula unit, has a gap that is 0.13 eV narrower."]}, "run_times": {"this_property": ["HSE06 single point with band energies (24 atoms, 18 k-points, bands at 9 k-points, spin-polarised): 77 s on 32 vCPUs (Intel Xeon)."]}}